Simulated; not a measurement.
{"formula": "BiZnO3", "space_group": "R3", "property": "lattice thermal conductivity", "of": {"temperature_K": 600}, "method": {"name": "the phonons' Boltzmann equation with three-phonon, four-phonon and isotope scattering, and wave-like tunnelling between branches, on forces from r²SCAN", "program": "The DFT code, phono3py 4.13 and FourPhonon 1.3, with our own scripts for the force constants", "known_error": "In our tests near 300 K, some in PBEsol, crystals that were too anharmonic for this method or had imaginary modes came out at 0.3 to 4 times the measured value."}, "notes": ["The crystal is taken as perfectly ordered, and any mixing of its elements on one kind of site, as in a solid solution, would usually lower the conductivity, and greatly if their masses differ widely.", "An element's sites are numbered in the order in which the structure lists them.", "Wavevectors q are in the reciprocal axes of the conventional cell.", "The vibrations are calculated without spin–orbit coupling, which can shift them with such heavy atoms.", "The remaining notes are on the crystal's structure and ground state.", "The gap of an oxide of Zn, Cd, In or tetravalent Sn in r²SCAN is often half the real one."], "caution": "Some of these results are doubtful; see the notes after them.", "values": {"conductivity_W_per_m_K": null}, "structure": {"cell": {"a": 5.568, "c": 14.167}, "sites": [["Bi", "3a", 0, 0, 0], ["Bi", "3a", 0, 0, 0.2759], ["Zn", "3a", 0, 0, 0.4895], ["Zn", "3a", 0, 0, 0.771], ["O", "9b", 0.0138, 0.3126, 0.8756], ["O", "9b", 0.0292, 0.6181, 0.0458]], "relaxed_in": "r²SCAN", "starting_structure": "a calculated one from the Alexandria database"}, "ground_state": {"method": "r²SCAN", "program": "dft", "energy_above_hull_meV_per_atom": 116, "magnetic_order": "none"}, "notes_on_the_results": {"notes": ["The conductivity isn't settled, since at 600 K the calculated widths of its phonons are on average 15.6% of their frequencies, counting none as over 100%, and we trust this perturbation theory only up to 8%. The fitted force constants give no imaginary phonon.", "The solution itself came to 1.34 W/(m K), as a mean over directions. That and the figures below may be far off, and count as no values. In our tests, crystals that were too anharmonic mostly came out at 0.4 to 0.9 times their measured conductivities, but CuI at 4 times. The force constants were fitted to the forces in 142 randomly displaced supercells, with Born charges found by perturbation theory with r²SCAN.", "By direction, the solution came to 1.40 W/(m K) in the plane of a and b, and 1.21 along c.", "The heat capacity is 3.12 MJ/(m³ K). In displacements as large as classical thermal motion's, the cubic forces are 24% of the harmonic ones. The strongest bonds set that figure, which says little of a loosely held atom. Over all the modes, most of which carry little heat, the phonons' widths are on average 15.6% of their frequencies. Four-phonon collisions make 21% of the scattering of those that carry the heat.", "Half of the heat is carried by phonons below 36 cm⁻¹, and nine tenths below 177, in a spectrum that reaches 591. Half is carried by free paths of over 9.0 nm, in modes that hold 0.33% of the heat capacity. Half is carried by phonons that are faster than 2.4 km/s, and half by those that live longer than 3.0 ps. These medians follow whichever modes still carry the heat, so more scattering can raise them.", "By frequency, in steps of 50 cm⁻¹ from zero, the shares of the heat are 68, 16, 5, 2, 3 and 2%, with 5% above 300. By branch, counted from the lowest at each wavevector, the first 6 carry 18, 38, 27, 1, 1 and 1%, and the other 24 together 14%.", "These are the 8 modes with the largest shares of the heat on this mesh of 1,089 wavevectors, each with its number of equivalent wavevectors, its frequency, speed and lifetime, and their joint share: branch 2 at q = (1/11, 0, 0), ×6, 16 cm⁻¹, 2.6 km/s, 29 ps, 9.1%; branch 3 at q = (0, 0, 1/3), ×2, 36 cm⁻¹, 4.4 km/s, 16 ps, 6.7%; branch 3 at q = (1/11, 0, 0), ×6, 31 cm⁻¹, 4.8 km/s, 6.3 ps, 6.6%; branch 2 at q = (1/11, 0, 1/3), ×6, 26 cm⁻¹, 2.5 km/s, 15 ps, 4.5%; branch 2 at q = (0, 1/11, 1/3), ×6, 26 cm⁻¹, 2.5 km/s, 13 ps, 3.9%; branch 3 at q = (0, 1/11, 1/3), ×6, 44 cm⁻¹, 4.0 km/s, 3.2 ps, 2.6%; branch 3 at q = (1/11, 0, 1/3), ×6, 45 cm⁻¹, 4.1 km/s, 2.9 ps, 2.4%; branch 1 at q = (0, 1/11, 1/3), ×6, 20 cm⁻¹, 3.2 km/s, 4.1 ps, 2.1%. The modes nearest Γ also stand for the longer waves that the mesh misses, so their shares, and those of the lowest frequencies, depend on the mesh. The four-phonon rates are sampled at random, so the lifetime and share of a mode that is scattered mostly that way can be far off.", "It would be 13% higher without four-phonon scattering, the same with one isotope of each element, and the same by relaxation times, which treat every collision as resisting the flow. Tunnelling between modes gives 54% of it, or 0.73 W/(m K), which is left out of the shares of the heat above. Our own correction for the longest sound waves, which phono3py's mesh samples poorly, gives 8% of the conductivity. In grains of 100 nm, whose walls scatter every phonon, it is 1.24 W/(m K), or 93% as much. Of the heat in those grains, tunnelling aside, half is carried below 44 cm⁻¹ and nine tenths below 222, and the lowest three branches carry 79%. With the bulk crystal's tunnelling, the conductivity within such a grain is 1.31 W/(m K) along a, 1.31 along b and 1.09 along c. Tunnelling isn't calculated again for the mean values without four-phonon scattering, with one isotope of each element and in grains, but is held at 0.73 W/(m K).", "By the fitted force constants, the lowest optical mode at Γ is 92 cm⁻¹, moving the atoms mostly along c, with 82% of its kinetic energy on Bi (52% on Bi1 and 30% on Bi2) and 14% on Zn; and the lowest mode of the waves that double the cell, at q = (0, 0, 3/2), is 43 cm⁻¹, moving the atoms mostly perpendicular to c, with 82% of its kinetic energy on Bi (49% on Bi1 and 32% on Bi2) and 10% on O.", "At 600 K its phonons are strongly damped. Heat then also shifts their frequencies, which is left out, and can change the value by a third or more.", "A separate calculation of its harmonic spectrum, by frozen waves, found no imaginary mode at its own wavevectors.", "The remaining notes are on the crystal's structure and ground state.", "Another structure of this formula, one from the Materials Project in space group P2_1/c, lies 21 meV per atom below the crystal."]}, "run_times": {"this_property": ["Drawing of randomly displaced supercells: 2 s on 4 vCPUs (Intel Xeon).", "r²SCAN single point, 92 runs: from 8 s (30 atoms, 12 k-points) to 54 s (50 atoms, 3×3×3 k-mesh) on 4 vCPUs, summing to 30 min.", "r²SCAN single point, 54 runs (50 atoms): from 6 s (9 k-points) to 28 s (12 k-points) on 16 vCPUs (AMD EPYC), summing to 11 min.", "r²SCAN DFPT permittivity and Born charges with their ground state (10 atoms, 6×6×6 k-mesh, further k-points of its own for the field's response): 13 s on 16 vCPUs (AMD EPYC).", "phono3py and FourPhonon, phonon Boltzmann transport with three-phonon scattering and randomly sampled four-phonon processes, after a fit of force constants to given forces (10 atoms, 1,089 three-phonon q-points): 3.9 min on 16 vCPUs (AMD EPYC).", "Together these used 6.1 vCPU-hours."]}}